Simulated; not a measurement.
{"layers_of": "Cp", "formula": "C5H5", "series": "Only the coverage changes.", "abbreviations": {"Cp": "cyclopentadienyl, C5H5"}, "face": "Rh(211)", "about": "Part of a network of reactions for the thermal atomic layer deposition of Rh on itself. The slab was cut from the crystal at rev-vdW-DF2's lattice (a = 3.811 Å), and is 8.4 Å thick, with its lowest 50% of atoms held. It has (111) terraces three atoms wide, between (100) steps. In rev-vdW-DF2's tests of this slab with Cl, CO and an adatom, a finer k-mesh than the energies' moved an energy of adsorption by up to 0.02 eV (1.3%), a wider cell (where the site was the same) by 0.006 eV (0.4%), and more held layers by 0.03 eV (1.7%), where the percentages are of those energies' mean size. The clean slab has no moment in rev-vdW-DF2, but r²SCAN+rVV10 has a magnetic state that is 2 meV an atom lower, which isn't used.", "method": "Plane-wave PAW DFT in our DFT code. rev-vdW-DF2 made the structures and vibrations, from starts that learned potentials proposed, and r²SCAN+rVV10, optB88-vdW and RPBE are single points on those structures. optB88-vdW is close kin to rev-vdW-DF2, so their agreement shows little. RPBE has no dispersion, so it binds large fragments too weakly, to the slab and to each other. A star marks what is adsorbed. Energies are electronic, with no zero-point energy unless they say so. PET-MAD ran with D3 dispersion. The slab is Rh72, with its lowest 36 atoms held, in a cell of 1.07 nm² by 27.5 Å, with a dipole correction. Its k-mesh is 2×2 shifted for structures and 3×3 for energies, which are extrapolated from a Gaussian smearing of 0.2 eV. Each energy had a search for lower electronic states. rev-vdW-DF2's also tested for a magnet, and the other methods have spin only where it found one. Each layer is the lowest that was found with every copy whole and touching the slab, and with no atom of the slab over about 1.8 Å from its site. It has to repeat with the cell, so an order that doesn't fit is missed. Copies may not come within bonding distance, of about 1.25 single bonds, except by metal, Si or B atoms, or as bare P. Nothing here tests a layer against breaking up, or against a compound of the film. The cell holds only a few copies, and some counts can't pack evenly in it. So where the binding jumps, and by how much, depends on the cell as well as on the ligand. ", "known_errors": ["Against 9 binding energies of H, O and small molecules on Ru, Rh and Ir, derived from measurements, the mean absolute error was 0.33 eV (29% of the mean size) in rev-vdW-DF2, 0.49 (43%) in r²SCAN+rVV10, 0.33 (29%) in optB88-vdW and 0.29 (25%) in RPBE. In rev-vdW-DF2, all of them were too strong. RPBE's error is mostly that of NH₃ and two alkanes, which it binds too weakly or not at all. In rev-vdW-DF2, 7 differences between them of over 0.2 eV (0.61 on average) were 25% off, and 100% had the right sign. So rev-vdW-DF2 missed our pass mark (0.2 eV and 25%, with differences under 50% off and 85% right in sign). Trends between faces are barely tested. No measured case had a halogen, a precursor or a large ligand, or was on Mo or a compound.", "Against the 7 densest layers seen in vacuum on Ru and Rh, the mean absolute error was 0.10 of a layer (17% of the mean size) in rev-vdW-DF2, 0.14 (23%) in r²SCAN+rVV10, 0.10 (17%) in optB88-vdW and 0.08 (14%) in RPBE. Ours end where one more molecule binds by under 30 kT, partly at assumed temperatures, and Cl's and Br's were 56% and 31% too dense in rev-vdW-DF2, though slow sticking may limit the measured ones. Against 2 measured falls of binding with coverage on Ru, the mean absolute error was 0.18 eV (41% of the mean size) in rev-vdW-DF2, 0.15 (34%) in r²SCAN+rVV10, 0.18 (40%) in optB88-vdW and 0.07 (16%) in RPBE. So rev-vdW-DF2 met our pass mark (20% in the layers, and 0.2 eV and 50% in the falls). No measured case was of a large ligand, or on Mo or a compound.", "For 42 random fragments and faces, a search twice as long from another seed differed by 0.010 eV a copy on average over 216 counts (4% of their mean change with coverage), and 0.24 at worst, where no atom of the slab had moved by over 0.8 Å. Where one had, it was 0.037 eV a copy on average over 69 counts (11% of their mean change with coverage), and 0.23 at worst.", "In 54 random cases with no spin in the narrower cells, VASP's r²SCAN+rVV10 gave the changes in a copy's mean energy with coverage within 0.011 eV of this program's on average (2.4% of their mean size), and 0.05 eV at worst."], "search": "At each count the learned potential PET-MAD began 64 to 96 relaxations, of ordered and random arrangements and of changes to the lowest. Another learned potential also ranked the lowest, with short anneals. DFT relaxed up to 5 of each count, and a lower one may exist.", "reaction": "5 CH4(g) → (Cp)* + 7.5 H2(g)", "how_to_read": "A further copy's energy is the mean for those added since the row before. Structures have z from the clean slab's highest atom, and leave out H. Distances between copies leave out H.", "clean_face_in_rev-vdW-DF2": {"sides_Å": [[10.44, 0.0], [-2.09, 10.23]], "repeats_of_its_smallest_cell": 6, "work_function_eV": 5.15, "highest_atoms_Å": "Rh 5.91 0.85 -2.24; Rh 5.91 9.37 -2.24; Rh 3.82 2.55 -2.24; Rh 8.00 7.67 -2.24; Rh -0.35 5.96 -2.24; Rh 1.74 4.26 -2.24; Rh 0.00 8.52 -1.37; Rh 2.08 6.82 -1.37; Rh 0.00 0.00 -1.37; Rh 4.17 5.11 -1.37; Rh 6.26 3.41 -1.37; Rh 8.35 1.70 -1.37; Rh 2.43 9.36 -0.72; Rh 4.51 7.66 -0.72; Rh 2.43 0.84 -0.72; Rh 6.60 5.95 -0.72; Rh 8.69 4.25 -0.72; Rh 0.34 2.55 -0.72; Rh 4.83 1.66 0.00; Rh 6.92 -0.05 0.00; Rh 2.75 3.36 0.00; Rh 6.92 8.48 0.00; Rh -1.43 6.77 0.00; Rh 0.66 5.07 0.00"}, "layers": [{"copies": 1, "per_nm²": 0.9, "each_further_copy_eV": {"rev-vdW-DF2": 3.47, "r²SCAN+rVV10": 3.93, "optB88-vdW": 3.55, "RPBE": 5.26, "range": "1.79 eV, 44% of their mean size (0.46 eV without RPBE)", "signs": "agree"}, "in_rev-vdW-DF2": {"copies_by_their_bonds": {"C to 1 Rh (×5)": 1}, "bonds_to_the_slab_Å": {"C–Rh": "2.17 to 2.20"}, "mean_bader_charge_e": -0.14, "work_function_eV": 4.51, "largest_move_of_a_slab_atom_Å": 0.13, "structure_Å": "C 8.75 4.32 1.57; C 10.20 4.24 1.86; C 10.69 5.55 2.15; C 9.55 6.47 2.15; C 8.37 5.72 1.85"}}, {"copies": 2, "per_nm²": 1.9, "each_further_copy_eV": {"rev-vdW-DF2": 3.58, "r²SCAN+rVV10": 4.04, "optB88-vdW": 3.64, "RPBE": 5.39, "range": "1.81 eV, 43% of their mean size (0.46 eV without RPBE)", "signs": "agree"}, "mean_of_all_copies_eV": {"rev-vdW-DF2": 3.53, "r²SCAN+rVV10": 3.98, "optB88-vdW": 3.59, "RPBE": 5.33}, "in_rev-vdW-DF2": {"copies_by_their_bonds": {"C to 1 Rh (×5)": 2}, "bonds_to_the_slab_Å": {"C–Rh": "2.17 to 2.20"}, "to_the_nearest_other_copy_Å": "4.51", "mean_bader_charge_e": -0.2, "work_function_eV": 4.09, "largest_move_of_a_slab_atom_Å": 0.14, "structure_Å": "C -1.68 4.33 1.58; C -0.23 4.25 1.86; C 0.26 5.56 2.16; C -0.88 6.48 2.16; C -2.06 5.73 1.86; C 4.58 -0.79 1.58; C 4.20 0.62 1.86; C 5.39 1.37 2.16; C 6.52 0.45 2.16; C 6.03 -0.87 1.86"}}, {"copies": 3, "per_nm²": 2.8, "each_further_copy_eV": {"rev-vdW-DF2": 4.28, "r²SCAN+rVV10": 4.72, "optB88-vdW": 4.31, "RPBE": 6.47, "range": "2.19 eV, 44% of their mean size (0.44 eV without RPBE)", "signs": "agree"}, "mean_of_all_copies_eV": {"rev-vdW-DF2": 3.78, "r²SCAN+rVV10": 4.23, "optB88-vdW": 3.83, "RPBE": 5.71}, "in_rev-vdW-DF2": {"copies_by_their_bonds": {"C to 1 Rh (×5)": 3}, "bonds_to_the_slab_Å": {"C–Rh": "2.10 to 2.54"}, "to_the_nearest_other_copy_Å": "3.26 to 3.34", "mean_bader_charge_e": -0.23, "work_function_eV": 3.91, "largest_move_of_a_slab_atom_Å": 0.2, "structure_Å": "C 4.01 10.71 2.11; C 2.62 11.13 1.94; C 1.86 9.91 1.60; C 2.75 8.79 1.57; C 4.10 9.29 1.90; C 0.36 2.62 1.56; C -0.03 4.02 1.83; C 1.14 4.78 2.16; C 2.29 3.87 2.16; C 1.81 2.55 1.85; C 9.36 7.81 1.93; C 8.71 9.10 1.84; C 7.33 8.97 2.15; C 7.04 7.56 2.17; C 8.31 6.83 2.12"}}, {"copies": 4, "per_nm²": 3.7, "each_further_copy_eV": {"rev-vdW-DF2": 5.59, "r²SCAN+rVV10": 6.05, "optB88-vdW": 5.69, "RPBE": 8.16, "range": "2.57 eV, 40% of their mean size (0.46 eV without RPBE)", "signs": "agree"}, "mean_of_all_copies_eV": {"rev-vdW-DF2": 4.23, "r²SCAN+rVV10": 4.69, "optB88-vdW": 4.3, "RPBE": 6.32}, "in_rev-vdW-DF2": {"copies_by_their_bonds": {"C to 1 Rh (×5)": 2, "C to 1 Rh (×2); C to 2 Rh (×3)": 1, "C to 1 Rh (×2); C to 2 Rh": 1}, "bonds_to_the_slab_Å": {"C–Rh": "2.12 to 2.51"}, "to_the_nearest_other_copy_Å": "3.03 to 3.36", "mean_bader_charge_e": -0.32, "work_function_eV": 3.87, "largest_move_of_a_slab_atom_Å": 0.21, "structure_Å": "C 4.33 5.03 0.93; C 4.69 3.59 1.24; C 6.18 3.54 0.93; C 6.68 4.91 1.21; C 5.57 5.81 1.21; C 4.00 10.52 2.12; C 2.58 10.87 1.96; C 1.89 9.62 1.60; C 2.85 8.56 1.50; C 4.17 9.12 1.86; C 9.40 7.52 2.14; C 8.89 8.74 1.57; C 7.58 9.01 2.13; C 7.34 7.95 3.10; C 8.41 7.08 3.11; C 1.16 4.32 2.12; C -0.24 4.20 1.86; C -0.52 2.80 1.51; C 0.71 2.07 1.60; C 1.79 3.00 1.96"}}, {"copies": 5, "per_nm²": 4.7, "each_further_copy_eV": {"rev-vdW-DF2": 8.01, "r²SCAN+rVV10": 8.76, "optB88-vdW": 7.77, "RPBE": 9.54, "range": "1.77 eV, 21% of their mean size (0.99 eV without RPBE)", "signs": "agree"}, "mean_of_all_copies_eV": {"rev-vdW-DF2": 4.99, "r²SCAN+rVV10": 5.5, "optB88-vdW": 4.99, "RPBE": 6.97}, "in_rev-vdW-DF2": {"copies_by_their_bonds": {"C to 1 Rh (×5)": 1, "C to 1 Rh": 1, "C to 2 Rh; H to 1 Rh": 1, "C to 1 Rh (×3)": 1, "C to 1 Rh (×4); C to 2 Rh; H to 1 Rh": 1}, "bonds_to_the_slab_Å": {"C–Rh": "2.10 to 2.52", "H–Rh": "1.84 to 1.91"}, "to_the_nearest_other_copy_Å": "3.03 to 3.20", "mean_bader_charge_e": -0.24, "work_function_eV": 4.31, "largest_move_of_a_slab_atom_Å": 0.26, "structure_Å": "C 0.59 2.66 1.60; C 0.08 1.40 1.17; C 1.19 0.44 1.17; C 2.37 1.13 1.59; C 2.04 2.54 1.81; C 6.63 8.67 2.25; C 6.91 9.76 3.20; C 6.05 9.66 4.26; C 5.18 8.53 4.04; C 5.52 7.93 2.86; C 5.48 1.35 3.11; C 4.59 0.77 3.98; C 4.24 -0.55 3.50; C 4.94 -0.78 2.34; C 5.72 0.41 1.98; C 0.38 7.47 1.52; C -0.62 7.33 2.53; C -0.28 6.20 3.34; C 0.90 5.64 2.87; C 1.34 6.36 1.70; C 7.58 3.27 1.09; C 6.15 3.47 0.77; C 5.84 4.88 1.11; C 7.05 5.50 1.56; C 8.12 4.50 1.54"}}], "denser_layers": "The search stopped once further copies bound over 3.5 eV more weakly than a lone one on PET-MAD. Beyond 4 in the cell further copies bind over 3.5 eV more weakly than a lone one in rev-vdW-DF2, so those rows are forced packings. A real layer may saturate well before that.", "whether_the_methods_agree_on_further_copies": {"margin_eV": 0.05, "on_each_member's_sign": {"agree": 5, "disagree": 0}, "on_each_pair's_order": {"agree": 10, "disagree": 0}}, "run_times": ["a search for a fragment's layers with the learned potential PET-MAD (132 atoms): 2,206 s on 16 vCPUs (AMD EPYC).", "anneals by molecular dynamics, and relaxations with a learned potential, and not DFT, 5 runs (82 to 122 atoms): 91 to 139 s each on one shared H100.", "relaxations with a learned potential, and not DFT, 5 runs (82 to 122 atoms): 1 to 3 s each on one shared H100.", "rev-vdW-DF2 relaxation of a slab in our DFT code, 23 runs (72 to 122 atoms): 34 to 509 s each on 16 vCPUs (AMD EPYC, Intel Xeon).", "rev-vdW-DF2 single point on a slab in our DFT code, with a search for lower electronic states, 7 runs (72 to 122 atoms): 21 to 944 s each on 16 vCPUs (AMD EPYC, Intel Xeon).", "r²SCAN+rVV10 single point on a slab in our DFT code, with a search for lower electronic states, 6 runs (72 to 122 atoms): 139 to 354 s each on 16 vCPUs (AMD EPYC).", "optB88-vdW single point on a slab in our DFT code, with a search for lower electronic states, 6 runs (72 to 122 atoms): 38 to 103 s each on 16 vCPUs (AMD EPYC).", "RPBE single point on a slab in our DFT code, with a search for lower electronic states, 6 runs (72 to 122 atoms): 29 to 94 s each on 16 vCPUs (AMD EPYC, Intel Xeon)."]}